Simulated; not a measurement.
{"formula": "CsAsSe2", "space_group": "Pbca", "property": "point defect", "of": {"defect": "Se vacancy", "site": ["Se", "8c", 0.1353, 0.029, 0.4184]}, "method": {"name": "r²SCAN+rVV10 supercell at one k-point, searched from several starting structures in PBEsol, corrected for its size, and set against HSE06's band edges", "program": "VASP 6.6.1, with our DFT code for the band edges and the permittivity, and pydefect 0.10.1 for the correction", "known_error": "Seven anion vacancies' levels were 0.6 eV from measured ones on average; formation energies were 0.5 eV off for Schottky and Frenkel pairs, nearly all in halides, and a like calculation of neutral oxygen vacancies was 0.8 eV off."}, "notes": ["The remaining notes are on the crystal's structure and ground state.", "A real form can lie above another if it is made at high pressure or temperature. DFT can also misrank two forms, as r²SCAN puts rutile above anatase, and hcp Co above bcc.", "The gap in r²SCAN+rVV10 is typically 20 to 30% too narrow, by our tests."], "caution": "Some of these results are doubtful; see the notes after them.", "values": {"host_band_gap_eV": 2.0, "stable_charges": [1, 0], "further_charges_may_be_stable": true, "transition_levels": [{"charges": "+1/0", "above_valence_band_eV": 0.52, "below_conduction_band_eV": 1.48}], "formation_energy_with_fermi_level_at_valence_band_top_eV": {"+1": 0.62, "0": 1.14}, "formation_energy_with_fermi_level_in_mid_gap_eV": 1.14, "growth_for_these_energies": {"favours_the_defect": "most", "chemical_potentials_from_elements_at_0_K_eV": {"Se": -0.3}, "in_equilibrium_with": ["solid Cs₅As₅Se₉ from the Materials Project"]}, "opposite_growth": {"chemical_potentials_from_elements_at_0_K_eV": {"Se": -0.07}, "in_equilibrium_with": ["solid CsAsSe₃ from Alexandria"], "adds_to_formation_energy_eV": 0.23}, "unpaired_electrons": {"+1": 1, "0": 0}, "capture_of_a_carrier": {"charge_before": 1, "captures": "electron", "zero_phonon_line_eV": 1.48, "relaxation_energy_eV": 0.27, "mean_phonon_energy_meV": 19, "huang_rhys_factor": 14.0, "classical_barrier_to_nonradiative_capture_eV": 1.37, "emission_peak_if_radiative_eV": 1.21, "emission_width_at_300_K_eV": 0.28}}, "structure": {"cell": {"a": 6.806, "b": 9.651, "c": 16.533}, "sites": [["Cs", "8c", 0.1352, 0.1953, 0.0767], ["As", "8c", 0.2379, 0.0294, 0.2847], ["Se", "8c", 0.0155, 0.6323, 0.7153], ["Se", "8c", 0.1353, 0.029, 0.4184]], "relaxed_in": "r²SCAN+rVV10", "starting_structure": "a measured one from the Crystallography Open Database"}, "ground_state": {"method": "r²SCAN+rVV10", "program": "our DFT code", "energy_above_hull_meV_per_atom": 7, "magnetic_order": "none"}, "notes_on_the_results": {"notes": ["Charges from +2 to 0 were calculated, in a supercell of 64 atoms whose images lie 11.8 Å apart. There, at one mean-value k-point, away from Γ, VASP relaxed six defect structures with PBEsol, and then, with r²SCAN+rVV10, the best at each charge that the defect held. A relaxation stops, often at its first step in the second functional, once it is predicted to gain under 4 meV more in the first or 8 meV in the second, and that gain is counted. One that runs out of steps may have up to 50 meV left. The size correction (after Kumagai and Oba) uses a static permittivity of 6.9 to 9.1 by axis. Of two sites it is on the one that is lowest at a charge of +2, by 0.02 eV in PBEsol. Its other charges were started only there, and on another site its levels may differ.", "Aligned by the mean electrostatic potential, HSE06's valence-band top lies 0.20 eV below r²SCAN+rVV10's, and its conduction-band bottom 0.25 eV above r²SCAN+rVV10's, whose gap is 1.54 eV with the supercell's settings. Unless it is said below, a deep level stays put while those edges move, so its depth changes by that edge's shift.", "At a charge of +1, with one unpaired electron and 56% of the atoms' spin on one As, its nearest As (at first 2.32 Å away) moves about 0.45 Å inwards. At a charge of 0, its nearest As (at first 2.32 Å away) moves about 0.6 Å inwards.", "At a charge of +1 the defect can capture an electron from the conduction-band bottom, which frees 1.48 eV. The atoms then move, by 5.2 amu^½ Å in mass-weighted distance, and give 0.27 eV to phonons, so the emission peaks at 1.21 eV. Of that relaxation, 0.08 eV is the correction for the cell's size, mostly for the ions' polarisation beyond it. The motion and its forces are only those within the cell. By the forces that set off that motion, the phonons' mean energy is 19 meV, and so the Huang–Rhys factor is 14. That makes the band 0.17 eV wide at half its height in the cold, and 0.28 eV at 300 K. The two states' parabolas cross 1.4 eV up, which is the classical barrier to capture without light. Any error in HSE06's gap passes into these energies. Stiff modes rule the phonons' mean energy, so the Huang–Rhys factor is a lower bound. The electron is taken from its band's edge, though by this method it first traps itself in this crystal, by 0.20 eV, which would lower the zero-phonon line by as much. In our tests in GaN, this method's emission peaks were 0.15 to 0.9 eV too low.", "No run was made at a negative charge, since the search stops where PBEsol shows no level of the defect's own for more electrons, so such a state isn't ruled out.", "A separate search, for the crystal's doping limits, found this defect lower, with a formation energy at the valence-band top of 2.78 eV at a charge of −1 and 4.40 eV at −2, though perhaps on another site. So a stable charge or a level may be missing or wrong here.", "These numbers aren't settled, and are only for information. With the Fermi level at the valence-band top, the formation energy came out at 1.40 eV at a charge of +2.", "The remaining notes are on the crystal's structure and ground state.", "The crystal lies 7 meV per atom above another structure of this formula, a measured one (COD 2208447) in space group P2_1/c."]}, "run_times": {"this_property": ["Our DFT code, r²SCAN single point (32 atoms, 12 k-points): 24 s on 4 vCPUs (AMD EPYC).", "Our DFT code, r²SCAN single point (32 atoms, 40 k-points): 21 s on 16 vCPUs (AMD EPYC).", "Our DFT code, r²SCAN single point with band energies, 3 runs (32 atoms): from 23 s (12 k-points, bands at 18 k-points) to 31 s (12 k-points, bands at 39 k-points) on 16 vCPUs, summing to 80 s.", "Our DFT code, HSE06 single point with band energies (32 atoms, 6 k-points, bands at 2 k-points): 4.2 min on 32 vCPUs (Intel Xeon).", "Our DFT code, r²SCAN DFPT Γ-point phonons, permittivity and Born charges with their ground state (32 atoms, 18 k-points, further k-points of its own for the field's response): 8.1 min on 16 vCPUs (Intel Xeon).", "pydefect, finite-size charge corrections, 8 runs: 2 to 3 s each on 4 vCPUs, summing to 19 s.", "Its runs, timed or not, include those on the perfect crystal, and any on an element, but not those behind its hull of competing phases."]}}